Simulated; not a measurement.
{"formula": "ZnNiCr4S8", "space_group": "F-43m", "property": "band gap", "method": {"name": "HSE06, without phonons or spin–orbit coupling", "program": "dft", "known_error": "In our tests on 44 magnetic insulators of 3d metals, HSE06 missed the measured gap, mostly an edge of absorption, by 0.7 eV on average, and was usually too wide."}, "notes": ["The least direct gap is taken within one spin.", "HSE06 can open a false gap in a magnetic chalcogenide, pnictide or intermetallic compound of V, Cr, Fe, Co or Ni that is really a metal, or make a real gap far too wide: in one of our tests three times the measured one.", "The remaining notes are on the crystal's structure and ground state.", "r²SCAN's large moments can open a gap in a chalcogenide or pnictide of Fe, Co or Ni that is really a metal, as FeSe is, though a real gap may also be over twice as wide.", "r²SCAN can choose the wrong magnetic order, or give one to a crystal that really has none."], "caution": "The crystal's structure or ground state is in some doubt; see the notes after the results.", "values": {"band_gap_eV": 1.36, "gap_type": "indirect", "valence_top_at": "Γ", "conduction_bottom_at": "X", "least_direct_gap_eV": 1.81, "least_direct_gap_at": "Γ"}, "structure": {"cell": {"a": 9.935}, "sites": [["Zn", "4a", 0, 0, 0], ["Ni", "4c", 0.25, 0.25, 0.25], ["Cr", "16e", 0.6243, 0.6243, 0.6243], ["S", "16e", 0.3824, 0.3824, 0.3824], ["S", "16e", 0.8654, 0.8654, 0.8654]], "relaxed_in": "r²SCAN", "starting_structure": "a calculated one, made by putting other elements into a structure from the Materials Project or the Crystallography Open Database and relaxing it with the learned potential PET-OMat"}, "ground_state": {"method": "r²SCAN", "program": "dft", "energy_above_hull_meV_per_atom": 3, "band_gap_eV": 0.33, "magnetic_order": "ferrimagnetic"}, "notes_on_the_results": {"notes": ["Both edges belong to the majority spin.", "The remaining notes are on the crystal's structure and ground state.", "A distortion to a lower symmetry strains the crystal by up to 1.3% and shifts atoms by up to 0.05 Å, which is averaged out in the structure that is given."]}, "run_times": {"this_property": ["HSE06 single point with band energies (14 atoms, 3×3×3 k-mesh, bands at 5 k-points, spin-polarised): 58 s on 16 vCPUs (AMD EPYC)."]}}